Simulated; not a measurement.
{"step": "NH2N* → NHN* + H*", "face": "Ru(0001)", "about": "Part of a network of reactions for the thermal atomic layer deposition of Ru on itself. The slab was cut from the crystal at rev-vdW-DF2's lattice (a = 2.711, c = 4.276 Å), and is 6.4 Å thick, with its lowest 50% of atoms held. In rev-vdW-DF2's tests of this slab with Cl, CO and an adatom, a finer k-mesh than the energies' moved an energy of adsorption by up to 0.01 eV (0.5%), a wider cell (where the site was the same) by 0.01 eV (0.6%), and more held layers by 0.07 eV (3.3%), where the percentages are of those energies' mean size.", "method": "Plane-wave PAW DFT in our DFT code. rev-vdW-DF2 made the structures and vibrations, from starts that learned potentials proposed, and r²SCAN+rVV10, optB88-vdW and RPBE are single points on those structures. optB88-vdW is close kin to rev-vdW-DF2, so their agreement shows little, and RPBE has no dispersion, so it binds large fragments too weakly. A star marks what is adsorbed. Each fragment is alone in its cell on a clean face, where a film that grows is crowded and rough. Energies are electronic, with no zero-point energy unless they say so. The slab is Ru64, with its lowest 32 atoms held, in a cell of 1.02 nm² by 22.5 Å, with a dipole correction. Its k-mesh is 2×2 shifted for structures and 3×3 shifted for energies, which are extrapolated from a Gaussian smearing of 0.2 eV. Each energy had a search for lower electronic states. rev-vdW-DF2's also tested for a magnet, and the other methods have spin only where it found one. Wavenumbers are with the slab held still, so by the reduced mass the stretch of a bond to one of its atoms is too low, by up to about half where that atom is much the lighter. Reactants and products are each at their lowest found, and apart, from runs that aren't among those timed here. Atoms count as bonded within 1.22 times the sum of their covalent radii plus 0.1 Å, and hollows of different stacking aren't told apart.", "search": "The learned potential PET-MAD began 18 scans and 40 guesses with the bonds half made, and refined the lowest, which it also tried at 24 other places. Another learned potential climbed from 32 copies of the lowest tops. DFT tried 2 of the lowest paths, and a lower one may exist. Moves between sites and conformers are taken to be faster than the step. One calculator jumped between all these structures, which is the likely cause of any warning on its trajectory's energy.", "known_errors": ["Against 15 barriers of small molecules on Ru, Rh, Ir and NiAl, derived from measurements (three are those of functionals that match molecular beams, one of them RPBE), the mean absolute error was 0.41 eV (46% of the mean size) in rev-vdW-DF2, 0.50 (55%) in r²SCAN+rVV10, 0.35 (39%) in optB88-vdW and 0.16 (18%) in RPBE. On average rev-vdW-DF2 put the 7 from the gas 0.56 eV (77%) too low, the 5 splittings on the surface 0.29 eV (31%) too low and the 3 recombinations 0.28 eV (22%) too high. In rev-vdW-DF2, 29 differences between them of over 0.2 eV (0.87 on average) were 58% off, and 86% had the right sign. So rev-vdW-DF2 missed our pass mark (0.2 eV and 25%, with differences under 50% off and 85% right in sign). RPBE met it. Trends between faces are barely tested. No measured case had a halogen, a precursor or a large ligand, or was on Mo or a silicide.", "A random 162 steps were searched again on PET-MAD alone, about three times as hard and from another seed. In rev-vdW-DF2 its top was over 0.1 eV lower (about 14% of a typical barrier) in 24, and that much higher in 11. Only 10 of the lower ones were converged saddles that lead to the products, and those were at most 0.5 eV lower.", "As a test of the program alone, VASP made r²SCAN+rVV10 single points on the same structures for 1099 steps of smaller fragments without spin. Its barriers differed from our DFT code's by a mean 0.004 eV (0.6% of their mean size), and by at most 0.03."], "outcome": "The top is a saddle that was converged on DFT's forces, with a negative curvature along its mode. DFT relaxations from its two sides gave the structures before and after it. Those could stop at 0.05 eV/Å, so either may be a shelf and no true minimum.", "top_above_the_reactants_eV": {"rev-vdW-DF2": 1.07, "r²SCAN+rVV10": 1.13, "optB88-vdW": 1.12, "RPBE": 1.06, "range": "0.07 eV, 6% of their mean size (0.06 eV without RPBE)"}, "reaction_energy_eV": {"rev-vdW-DF2": 0.01, "r²SCAN+rVV10": -0.02, "optB88-vdW": 0.03, "RPBE": 0.0, "range": "0.05 eV, of values near zero (0.05 eV without RPBE)", "signs": "too near zero to tell"}, "rates": {"about": "By transition-state theory, at kT/h over the highest in free energy of the top and the two sides, with no tunnelling, diffusion or count of equivalent paths. Where two fragments meet, a constant is per site, and is to be multiplied by both coverages. The adsorbate's atoms vibrate harmonically on a rigid slab, with imaginary modes and those under 50 cm⁻¹ raised to that, which understates the entropy of what is loosely bound.", "°C": [200, 300, 400], "forward": {"rev-vdW-DF2_zero_point_change_to_the_top_eV": -0.23, "rev-vdW-DF2_prefactor_over_the_top_at_300_°C_per_s": "1.2e+13", "log10_rate_constant_per_s": {"rev-vdW-DF2": [4.0, 5.7, 6.9], "r²SCAN+rVV10": [3.4, 5.2, 6.5], "optB88-vdW": [3.5, 5.3, 6.5], "RPBE": [4.1, 5.7, 6.9], "range": [0.7, 0.5, 0.4], "range_without_RPBE": [0.6, 0.5, 0.4]}}, "backward": {"rev-vdW-DF2_zero_point_change_to_the_top_eV": -0.05, "rev-vdW-DF2_prefactor_over_the_top_at_300_°C_per_s": "1.2e+13", "log10_rate_constant_per_s": {"rev-vdW-DF2": [2.3, 4.2, 5.6], "r²SCAN+rVV10": [1.4, 3.5, 4.9], "optB88-vdW": [2.0, 4.0, 5.4], "RPBE": [2.2, 4.2, 5.5], "range": [0.9, 0.7, 0.7], "range_without_RPBE": [0.9, 0.7, 0.7]}}}, "in_rev-vdW-DF2": {"apart": {"NH2N*": "N to 3 Ru; N to 1 Ru", "H*": "H to 3 Ru", "NHN*": "N to 3 Ru; N to 1 Ru"}, "along_the_path": {"before": {"eV_against_the_top_on_the_structures_mesh": -1.08, "parting_N2–H3_Å": 1.03, "bonded": "N to 3 Ru; N to 1 Ru"}, "top": {"eV_against_the_top_on_the_structures_mesh": 0.0, "parting_N2–H3_Å": 1.47, "bonded": "N to 3 Ru; N to 1 Ru; H to 1 Ru"}, "after": {"eV_against_the_top_on_the_structures_mesh": -0.79, "parting_N2–H3_Å": 2.56, "bonded": "N to 3 Ru; N to 1 Ru; H to 2 Ru"}}, "at_the_top": {"bonds_to_the_slab_Å": {"N1–Ru(s)": [2.0, 2.02, 2.11], "N2–Ru(s)": [2.24], "H3–Ru(s)": [1.8]}, "own_bonds_Å": {"N1–N2": 1.35, "N2–H4": 1.04}, "bader_charge_e": -0.63, "bader_charges_e": {"N1": -0.6, "N2": -0.5, "H3": 0.1, "H4": 0.38}, "work_function_eV": {"clean": 5.3, "with_it": 5.05}, "d_band_centre_of_the_bonded_atoms_when_clean_eV": -1.46, "largest_move_of_a_slab_atom_Å": 0.13, "wavenumbers_cm-1": "1277i 169 234 345 378 436 568 723 1055 1263 1342 3214", "structure_Å": "N1 0.00 0.00 1.29; N2 -0.96 -0.37 2.16; H3 -2.24 -0.14 1.49; H4 -0.75 -1.29 2.58; Ru(s) 1.35 -0.91 0.08; Ru(s) -0.07 1.59 0.08; Ru(s) -1.46 -0.90 0.05"}}, "run_times": ["a search for a fragment's poses with the learned potential PET-MAD (68 atoms): 97 s on 16 vCPUs (AMD EPYC).", "a search for a step's saddles with the learned potential PET-MAD (68 atoms): 730 s on 16 vCPUs (AMD EPYC).", "rev-vdW-DF2 search for a saddle and its ends in our DFT code, with the learned potential PET-MAD choosing the steps (68 atoms): 586 s on 16 vCPUs (AMD EPYC).", "rev-vdW-DF2 relaxation of a slab in our DFT code (64 atoms): 29 s on 16 vCPUs (AMD EPYC).", "rev-vdW-DF2 single point on a slab in our DFT code, with a search for lower electronic states, 3 runs (64 to 68 atoms): 16 to 310 s each on 16 vCPUs (AMD EPYC).", "r²SCAN+rVV10 single point on a slab in our DFT code, with a search for lower electronic states, 2 runs (64 to 68 atoms): 130 to 170 s each on 16 vCPUs (AMD EPYC).", "optB88-vdW single point on a slab in our DFT code, with a search for lower electronic states, 2 runs (64 to 68 atoms): 32 to 68 s each on 16 vCPUs (AMD EPYC).", "RPBE single point on a slab in our DFT code, with a search for lower electronic states, 2 runs (64 to 68 atoms): 24 to 35 s each on 16 vCPUs (AMD EPYC).", "searches for saddles and their ends with a learned potential, and not DFT (68 atoms): 13 s on one shared H100.", "rev-vdW-DF2 force constants of an adsorbate by finite differences in our DFT code (68 atoms): 313 s on 16 vCPUs (AMD EPYC)."]}